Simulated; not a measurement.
{"series": "Capture at the levels of S_O–Zn_Ga in β-Ga₂O₃", "what_changes": "the charge", "about": "These values are gathered from the members' own records, and the series may have further members that aren't given here. A pair of members is compared in the methods that have both. The methods disagree on it if two put it in opposite orders, each by more than any stated margin, and it's otherwise too close to tell if one is within that margin. Signs are counted likewise. A percentage is null where the mean size is within the margin. Agreement between methods doesn't show that they're right.", "quantities": [{"quantity": "the level above the valence band, in eV", "methods_and_checks": ["DFT, in supercells of 120 to 224 sites, with the screened hybrid HSE06, r²SCAN with 1/ε∞ of exact exchange (DD-r²SCAN), the middle-range hybrid HISS and plain r²SCAN. Each has its own band edges and its own curves, along the line between the two charges' minima. A small v is a vacancy. HSE06's levels passed their lab check, missing 55 measured ones, mostly in Si, Ge and GaN, by 0.13 eV on average (10% of the gap), while HISS's and r²SCAN's failed it. HSE06's differences within a host missed by 0.14 eV, nearly their own mean size, its only three in oxides were about 0.4 eV too shallow, and no gate oxide or silicon nitride was checked."], "members": [{"member": "(+2/+1)", "note": "It lies on site 1 of Ga's 2 kinds (4 O at a mean 1.84 Å in the crystal) and site 1 of O's 3 kinds (3 Ga at a mean 1.91 Å in the crystal). +2 is never the stable charge.", "HSE06": 1.11, "DD-r²SCAN": 1.8, "HISS": 1.68, "r²SCAN": 0.37}, {"member": "(+1/0)", "note": "It lies on site 1 of O's 3 kinds (3 Ga at a mean 1.91 Å in the crystal) and site 2 of Ga's 2 kinds (6 O at a mean 2.00 Å in the crystal). 0 is never the stable charge. Its own record has further notes.", "HSE06": 2.29, "DD-r²SCAN": 2.88, "HISS": 2.98, "r²SCAN": 1.11}, {"member": "(0/-1)", "note": "It lies on site 1 of Ga's 2 kinds (4 O at a mean 1.84 Å in the crystal) and site 1 of O's 3 kinds (3 Ga at a mean 1.91 Å in the crystal). 0 is never the stable charge.", "HSE06": 1.7, "DD-r²SCAN": 2.43, "HISS": 2.31, "r²SCAN": 1.01}], "agreement": {"margin": 0.03, "all methods": {"on_each_member's_sign": {"agree": 3, "disagree": 0}, "on_each_pair's_order": {"agree": 3, "disagree": 0}}, "DD-r²SCAN against HSE06": {"on_each_member's_sign": {"agree": 3, "disagree": 0}, "on_each_pair's_order": {"agree": 3, "disagree": 0}, "mean_difference": 0.67, "mean_absolute_difference_as_percent_of_the_mean_size": 39.4, "mean_absolute_difference_in_changes_between_members_as_percent_of_their_mean_size": 11.9}, "HISS against HSE06": {"on_each_member's_sign": {"agree": 3, "disagree": 0}, "on_each_pair's_order": {"agree": 3, "disagree": 0}, "mean_difference": 0.623, "mean_absolute_difference_as_percent_of_the_mean_size": 36.7, "mean_absolute_difference_in_changes_between_members_as_percent_of_their_mean_size": 10.2}, "r²SCAN against HSE06": {"on_each_member's_sign": {"agree": 3, "disagree": 0}, "on_each_pair's_order": {"agree": 3, "disagree": 0}, "mean_difference": -0.87, "mean_absolute_difference_as_percent_of_the_mean_size": 51.2, "mean_absolute_difference_in_changes_between_members_as_percent_of_their_mean_size": 41.5}}}, {"quantity": "the mean of the two charges' relaxation energies, in eV", "methods_and_checks": ["DFT, in supercells of 120 to 224 sites, with the screened hybrid HSE06, r²SCAN with 1/ε∞ of exact exchange (DD-r²SCAN), the middle-range hybrid HISS and plain r²SCAN. Each has its own band edges and its own curves, along the line between the two charges' minima. A small v is a vacancy. These missed their lab check: 20 in HSE06, mostly in GaN, were too large by 0.17 eV on average (53% of their mean), as an offset and not a factor, though changes within a host were good to 28%."], "members": [{"member": "(+2/+1)", "note": "It lies on site 1 of Ga's 2 kinds (4 O at a mean 1.84 Å in the crystal) and site 1 of O's 3 kinds (3 Ga at a mean 1.91 Å in the crystal). +2 is never the stable charge. r²SCAN's rests on an extended curve.", "HSE06": 1.09, "DD-r²SCAN": 1.19, "HISS": 1.23, "r²SCAN": 0.9}, {"member": "(+1/0)", "note": "It lies on site 1 of O's 3 kinds (3 Ga at a mean 1.91 Å in the crystal) and site 2 of Ga's 2 kinds (6 O at a mean 2.00 Å in the crystal). 0 is never the stable charge. Its own record has further notes. HSE06's, DD-r²SCAN's, HISS's and r²SCAN's rest on an extended curve.", "HSE06": 2.52, "DD-r²SCAN": 2.81, "HISS": 2.99, "r²SCAN": 2.09}, {"member": "(0/-1)", "note": "It lies on site 1 of Ga's 2 kinds (4 O at a mean 1.84 Å in the crystal) and site 1 of O's 3 kinds (3 Ga at a mean 1.91 Å in the crystal). 0 is never the stable charge.", "HSE06": 1.01, "DD-r²SCAN": 1.09, "HISS": 1.13, "r²SCAN": 0.82}], "agreement": {"margin": 0.03, "all methods": {"on_each_member's_sign": {"agree": 3, "disagree": 0}, "on_each_pair's_order": {"agree": 3, "disagree": 0}}, "DD-r²SCAN against HSE06": {"on_each_member's_sign": {"agree": 3, "disagree": 0}, "on_each_pair's_order": {"agree": 3, "disagree": 0}, "mean_difference": 0.157, "mean_absolute_difference_as_percent_of_the_mean_size": 10.2, "mean_absolute_difference_in_changes_between_members_as_percent_of_their_mean_size": 13.9}, "HISS against HSE06": {"on_each_member's_sign": {"agree": 3, "disagree": 0}, "on_each_pair's_order": {"agree": 3, "disagree": 0}, "mean_difference": 0.243, "mean_absolute_difference_as_percent_of_the_mean_size": 15.8, "mean_absolute_difference_in_changes_between_members_as_percent_of_their_mean_size": 23.2}, "r²SCAN against HSE06": {"on_each_member's_sign": {"agree": 3, "disagree": 0}, "on_each_pair's_order": {"agree": 3, "disagree": 0}, "mean_difference": -0.27, "mean_absolute_difference_as_percent_of_the_mean_size": 17.5, "mean_absolute_difference_in_changes_between_members_as_percent_of_their_mean_size": 15.9}}}, {"quantity": "the classical barrier to capturing an electron, in eV, where the level is in the gap and the curves give one under 2.5", "methods_and_checks": ["DFT, in supercells of 120 to 224 sites, with the screened hybrid HSE06, r²SCAN with 1/ε∞ of exact exchange (DD-r²SCAN), the middle-range hybrid HISS and plain r²SCAN. Each has its own band edges and its own curves, along the line between the two charges' minima. A small v is a vacancy. These missed their lab check: half of 16 in HSE06 were 0.12 to 2.3 eV where the measured activation energy is under 0.09, so a high one doesn't show that the real capture is slow."], "members": [{"member": "(+2/+1)", "note": "It lies on site 1 of Ga's 2 kinds (4 O at a mean 1.84 Å in the crystal) and site 1 of O's 3 kinds (3 Ga at a mean 1.91 Å in the crystal). +2 is never the stable charge."}, {"member": "(+1/0)", "note": "It lies on site 1 of O's 3 kinds (3 Ga at a mean 1.91 Å in the crystal) and site 2 of Ga's 2 kinds (6 O at a mean 2.00 Å in the crystal). 0 is never the stable charge. Its own record has further notes. HSE06's, DD-r²SCAN's, HISS's and r²SCAN's rest on an extended curve.", "HSE06": 0.09, "DD-r²SCAN": 0.01, "HISS": 0.05, "r²SCAN": 0.09}, {"member": "(0/-1)", "note": "It lies on site 1 of Ga's 2 kinds (4 O at a mean 1.84 Å in the crystal) and site 1 of O's 3 kinds (3 Ga at a mean 1.91 Å in the crystal). 0 is never the stable charge."}]}, {"quantity": "the classical barrier to capturing a hole, in eV, where the level is in the gap and the curves give one under 2.5", "methods_and_checks": ["DFT, in supercells of 120 to 224 sites, with the screened hybrid HSE06, r²SCAN with 1/ε∞ of exact exchange (DD-r²SCAN), the middle-range hybrid HISS and plain r²SCAN. Each has its own band edges and its own curves, along the line between the two charges' minima. A small v is a vacancy. These missed their lab check: half of 16 in HSE06 were 0.12 to 2.3 eV where the measured activation energy is under 0.09, so a high one doesn't show that the real capture is slow."], "members": [{"member": "(+2/+1)", "note": "It lies on site 1 of Ga's 2 kinds (4 O at a mean 1.84 Å in the crystal) and site 1 of O's 3 kinds (3 Ga at a mean 1.91 Å in the crystal). +2 is never the stable charge. HSE06's rests on an extended curve.", "HSE06": 0.0, "HISS": 0.06, "r²SCAN": 0.07}, {"member": "(+1/0)", "note": "It lies on site 1 of O's 3 kinds (3 Ga at a mean 1.91 Å in the crystal) and site 2 of Ga's 2 kinds (6 O at a mean 2.00 Å in the crystal). 0 is never the stable charge. Its own record has further notes. r²SCAN's rests on an extended curve.", "HSE06": 0.01, "DD-r²SCAN": 0.02, "HISS": 0.0}, {"member": "(0/-1)", "note": "It lies on site 1 of Ga's 2 kinds (4 O at a mean 1.84 Å in the crystal) and site 1 of O's 3 kinds (3 Ga at a mean 1.91 Å in the crystal). 0 is never the stable charge. HSE06's, DD-r²SCAN's, HISS's and r²SCAN's rest on an extended curve.", "r²SCAN": 0.03}]}]}